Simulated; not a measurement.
{"material": "amorphous Al₀.₅Ti₀.₅O₁.₅N₀.₁₇ on 3C-SiC", "family": "amorphous insulators on silicon, germanium and other cubic channels", "design": {"channel": "3C-SiC", "host": "Ti", "guest": "Al", "share": 0.5, "nitrogen": 0.1}, "what": "one periodic stack of amorphous Al₀.₅Ti₀.₅O₁.₅N₀.₁₇ and 3C-SiC(001), with two interfaces", "formula": "Al17Ti17C60N7O69Si70", "method": "A stack is periodic, with two abrupt interfaces on 3C-SiC(001), and has no native oxide, interlayer, hydrogen or fixed charge. Both of the channel's faces end in Si. The insulator has just enough extra anions to take the electrons of the faces' cut bonds. The insulator was melted and quenched between the faces by the learned potential PET-MAD, with every mass set to 25 u, under restraints that keep the channel whole, its back bonds free of anions, the anions apart and the film unpolarised. Then r²SCAN relaxed it for up to about eight steps at one k-point, with the channel's inner planes held, and lined up the two sides by the potentials at their atoms. The insulator's edges are medians over 6 cells of the glass alone, which PET-MAD quenched and r²SCAN relaxed. They are from PBE0 with 1/ε∞ of exact exchange, in one snapshot of PET-MAD's zero-point and 300 K vibrations. The channel's edges are HSE06's at r²SCAN's lattice, with the valence edge raised as spin–orbit coupling raises r²SCAN's. The code is our DFT code, but for the channel's lattice and spin–orbit shift and the glass's ε∞, which are VASP's.", "check_against_measurements": {"summary": "This method failed its check, against internal photoemission from one group on 12 channels and photoemission from seven groups on silicon. Between channels, a change in the insulator's conduction edge over the channel's valence edge was 0.68 eV off (root mean square), where 0.5 was allowed and predicting no change gives 0.70. A change of insulator was 0.69 eV off for electrons, against 0.64, and 0.87 for holes, against 0.92. Without silica, both were about twice as far off as predicting no change. Against internal photoemission, the conduction edges of insulators other than silica lay 0.5 eV too low on silicon, on average, and 0.5 eV too high on germanium. Barriers for holes were 0.7 eV too high on average, and Al₂O₃'s and HfO₂'s on silicon 0.9 to 2.3 eV too high. Nine of the alloy channels weren't compared, SiGe among them. The channel's gap, which the barrier for electrons subtracts, is unchecked, as are the density, the permittivity and the bonds.", "properties": {}}, "caveats": ["The potential feels no long-range field, and it sets where the ions near the interface end up, and so the interface's dipole. Melting eight pairs again in r²SCAN moved their mean barriers by up to 0.7 eV, and the standard errors leave that out.", "A stack has a gap if r²SCAN gives it over 0.3 eV at its one k-point. The others are averaged in, and the mean is unsound if they are the majority.", "By our own rule, a cell is partly crystallised if its cations' strongest Bragg peak is over half a perfect crystal's. Glassy ones have 0.15 to 0.4 of it, and some lie between.", "The hybrid's gaps of these glasses can miss those of real films by about 2 eV either way. Silica's is 9.9 eV against a measured 8.9 (Afanas'ev and Stesmans, 2000)."], "this_stack": {"electron_barrier_ev": 1.285, "hole_barrier_ev": 1.361, "r2scan_gap_at_one_k_point_ev": 2.114}, "mean_of_all_stacks": {"electron_barrier_ev": 0.93, "hole_barrier_ev": 1.72, "percent_with_a_gap": 100.0}, "partly_crystallised": false, "strongest_bragg_peak_of_the_cations": 0.309, "mean_atom_of_the_channel_faces": {"bonds_to_insulator_anions": 2.0, "bonds_to_insulator_cations": 0.05, "bonds_along_the_face": 0.0, "share_with_under_four_bonds": 0.0}, "largest_force_left_ev_angstrom": 0.706, "quench_ps": 13.8, "structure_from_learned_potential": {"lattice_angstrom": [[8.708, 4.354, 0.0], [-4.354, 8.708, 0.0], [0.0, 0.0, 30.287]], "sites_fractional": [["Si", 0.0162, 0.0037, 0.4272], ["Si", 0.3002, 0.0995, 0.427], ["Si", 0.2344, 0.3964, 0.4354], ["Si", 0.515, 0.5077, 0.4273], ["Si", 0.3732, 0.7863, 0.4312], ["Si", 0.7247, 0.9228, 0.4375], ["Si", 0.5931, 0.2005, 0.4277], ["Si", 0.8757, 0.3024, 0.4321], ["Si", 0.7999, 0.6033, 0.4293], ["Si", 0.0875, 0.6954, 0.4284], ["C", 0.2546, 0.2519, 0.3942], ["C", 0.3515, 0.9456, 0.3956], ["C", 0.4481, 0.6523, 0.3939], ["C", 0.5511, 0.3517, 0.3931], ["C", 0.651, 0.0497, 0.3958], ["C", 0.7469, 0.7601, 0.3985], ["C", 0.8457, 0.4512, 0.3942], ["C", 0.951, 0.157, 0.3963], ["C", 0.0513, 0.8491, 0.3927], ["C", 0.1503, 0.5397, 0.3982], ["Si", 0.1003, 0.2045, 0.3595], ["Si", 0.2008, 0.8989, 0.3581], ["Si", 0.2983, 0.5972, 0.3594], ["Si", 0.4015, 0.3012, 0.3579], ["Si", 0.5021, 0.9966, 0.3597], ["Si", 0.5997, 0.7056, 0.3602], ["Si", 0.7004, 0.4006, 0.3578], ["Si", 0.8012, 0.1012, 0.3592], ["Si", 0.8976, 0.8018, 0.3593], ["Si", 0.0003, 0.4958, 0.3602], ["C", 0.15, 0.05, 0.3235], ["C", 0.45, 0.15, 0.3235], ["C", 0.35, 0.45, 0.3235], ["C", 0.65, 0.55, 0.3235], ["C", 0.55, 0.85, 0.3235], ["C", 0.85, 0.95, 0.3235], ["C", 0.75, 0.25, 0.3235], ["C", 0.05, 0.35, 0.3235], ["C", 0.95, 0.65, 0.3235], ["C", 0.25, 0.75, 0.3235], ["Si", 0.0, 0.0, 0.2875], ["Si", 0.3, 0.1, 0.2875], ["Si", 0.2, 0.4, 0.2875], ["Si", 0.5, 0.5, 0.2875], ["Si", 0.4, 0.8, 0.2875], ["Si", 0.7, 0.9, 0.2875], ["Si", 0.6, 0.2, 0.2875], ["Si", 0.9, 0.3, 0.2875], ["Si", 0.8, 0.6, 0.2875], ["Si", 0.1, 0.7, 0.2875], ["C", 0.25, 0.25, 0.2516], ["C", 0.35, 0.95, 0.2516], ["C", 0.45, 0.65, 0.2516], ["C", 0.55, 0.35, 0.2516], ["C", 0.65, 0.05, 0.2516], ["C", 0.75, 0.75, 0.2516], ["C", 0.85, 0.45, 0.2516], ["C", 0.95, 0.15, 0.2516], ["C", 0.05, 0.85, 0.2516], ["C", 0.15, 0.55, 0.2516], ["Si", 0.1, 0.2, 0.2156], ["Si", 0.2, 0.9, 0.2156], ["Si", 0.3, 0.6, 0.2156], ["Si", 0.4, 0.3, 0.2156], ["Si", 0.5, 1.0, 0.2156], ["Si", 0.6, 0.7, 0.2156], ["Si", 0.7, 0.4, 0.2156], ["Si", 0.8, 0.1, 0.2156], ["Si", 0.9, 0.8, 0.2156], ["Si", 1.0, 0.5, 0.2156], ["C", 0.15, 0.05, 0.1797], ["C", 0.45, 0.15, 0.1797], ["C", 0.35, 0.45, 0.1797], ["C", 0.65, 0.55, 0.1797], ["C", 0.55, 0.85, 0.1797], ["C", 0.85, 0.95, 0.1797], ["C", 0.75, 0.25, 0.1797], ["C", 0.05, 0.35, 0.1797], ["C", 0.95, 0.65, 0.1797], ["C", 0.25, 0.75, 0.1797], ["Si", 0.0, 0.0, 0.1438], ["Si", 0.3, 0.1, 0.1438], ["Si", 0.2, 0.4, 0.1438], ["Si", 0.5, 0.5, 0.1438], ["Si", 0.4, 0.8, 0.1438], ["Si", 0.7, 0.9, 0.1438], ["Si", 0.6, 0.2, 0.1438], ["Si", 0.9, 0.3, 0.1438], ["Si", 0.8, 0.6, 0.1438], ["Si", 0.1, 0.7, 0.1438], ["C", 0.25, 0.25, 0.1078], ["C", 0.35, 0.95, 0.1078], ["C", 0.45, 0.65, 0.1078], ["C", 0.55, 0.35, 0.1078], ["C", 0.65, 0.05, 0.1078], ["C", 0.75, 0.75, 0.1078], ["C", 0.85, 0.45, 0.1078], ["C", 0.95, 0.15, 0.1078], ["C", 0.05, 0.85, 0.1078], ["C", 0.15, 0.55, 0.1078], ["Si", 0.1008, 0.1978, 0.0718], ["Si", 0.1997, 0.8989, 0.0721], ["Si", 0.2994, 0.6004, 0.0716], ["Si", 0.3976, 0.304, 0.0723], ["Si", 0.4986, 0.0044, 0.0723], ["Si", 0.6026, 0.7034, 0.0704], ["Si", 0.7012, 0.4009, 0.0726], ["Si", 0.7994, 0.0991, 0.0719], ["Si", 0.8954, 0.7964, 0.0697], ["Si", 0.0003, 0.4959, 0.0711], ["C", 0.1497, 0.0467, 0.036], ["C", 0.4466, 0.1568, 0.0367], ["C", 0.348, 0.4519, 0.0348], ["C", 0.6527, 0.5489, 0.0355], ["C", 0.5491, 0.859, 0.0351], ["C", 0.844, 0.9487, 0.0332], ["C", 0.7516, 0.2515, 0.0372], ["C", 0.0518, 0.3443, 0.035], ["C", 0.9469, 0.6424, 0.033], ["C", 0.2487, 0.7497, 0.0355], ["Si", 0.0016, 0.9902, 0.0003], ["Si", 0.299, 0.1019, 0.0009], ["Si", 0.199, 0.3971, 0.998], ["Si", 0.4987, 0.5083, 0.0007], ["Si", 0.397, 0.8074, 0.001], ["Si", 0.6825, 0.9373, 0.9962], ["Si", 0.5944, 0.2222, 0.0031], ["Si", 0.9051, 0.2798, 0.9994], ["Si", 0.807, 0.5616, 0.9961], ["Si", 0.1001, 0.695, 0.9997], ["Ti", 0.7111, 0.2142, 0.7959], ["Al", 0.3598, 0.5241, 0.7664], ["O", 0.014, 0.903, 0.642], ["O", 0.6897, 0.3773, 0.8238], ["N", 0.4548, 0.6615, 0.9711], ["O", 0.8521, 0.466, 0.6882], ["O", 0.0646, 0.8272, 0.7252], ["O", 0.3806, 0.462, 0.4552], ["O", 0.6403, 0.0901, 0.9744], ["O", 0.5992, 0.8277, 0.5591], ["N", 0.5148, 0.6033, 0.7913], ["Al", 0.1125, 0.9498, 0.8376], ["O", 0.5013, 0.3095, 0.5542], ["Ti", 0.164, 0.2836, 0.6136], ["N", 0.6762, 0.088, 0.8458], ["N", 0.8572, 0.411, 0.9662], ["Al", 0.8014, 0.9629, 0.8267], ["O", 0.8318, 0.305, 0.7473], ["O", 0.3077, 0.2192, 0.6489], ["O", 0.0736, 0.5449, 0.7224], ["N", 0.2462, 0.2434, 0.9682], ["O", 0.1215, 0.0852, 0.7983], ["Ti", 0.2347, 0.1824, 0.9052], ["O", 0.1707, 0.3218, 0.8735], ["O", 0.8578, 0.0823, 0.7873], ["O", 0.4429, 0.1602, 0.4552], ["O", 0.2174, 0.2356, 0.5559], ["Al", 0.4509, 0.8844, 0.6808], ["O", 0.2249, 0.745, 0.4547], ["O", 0.3311, 0.7439, 0.5611], ["Al", 0.1382, 0.8129, 0.6727], ["O", 0.3495, 0.955, 0.9753], ["O", 0.9529, 0.1334, 0.9738], ["O", 0.1996, 0.6663, 0.6466], ["O", 0.9474, 0.8659, 0.8431], ["O", 0.3438, 0.1073, 0.738], ["O", 0.2761, 0.9165, 0.6863], ["O", 0.5641, 0.3325, 0.67], ["O", 0.8688, 0.576, 0.8693], ["Ti", 0.5298, 0.4702, 0.8333], ["Al", 0.9395, 0.4625, 0.7492], ["O", 0.9441, 0.6522, 0.4544], ["N", 0.7508, 0.6314, 0.948], ["Ti", 0.7939, 0.0149, 0.5326], ["O", 0.3779, 0.3732, 0.8087], ["Al", 0.8681, 0.6999, 0.8289], ["O", 0.0148, 0.3953, 0.5723], ["O", 0.9342, 0.1468, 0.5226], ["O", 0.1507, 0.5485, 0.9741], ["O", 0.801, 0.1193, 0.6696], ["Al", 0.6221, 0.7392, 0.6082], ["Ti", 0.3732, 0.2185, 0.523], ["O", 0.104, 0.4225, 0.6506], ["Ti", 0.043, 0.2898, 0.5225], ["Al", 0.2132, 0.5258, 0.688], ["O", 0.0502, 0.8434, 0.9748], ["Al", 0.3414, 0.6581, 0.6111], ["O", 0.5113, 0.8312, 0.8846], ["O", 0.2124, 0.5585, 0.8041], ["O", 0.8852, 0.9529, 0.4556], ["O", 0.6267, 0.5666, 0.5935], ["Ti", 0.5834, 0.7129, 0.9261], ["O", 0.19, 0.8394, 0.7983], ["O", 0.9643, 0.3672, 0.4714], ["Al", 0.9005, 0.8182, 0.6067], ["O", 0.5331, 0.8698, 0.7342], ["Ti", 0.9237, 0.4684, 0.6255], ["O", 0.1557, 0.0233, 0.8877], ["O", 0.7678, 0.3523, 0.6219], ["O", 0.5257, 0.0388, 0.6623], ["O", 0.7394, 0.853, 0.6334], ["O", 0.41, 0.1478, 0.8865], ["O", 0.4733, 0.75, 0.6417], ["O", 0.7078, 0.0829, 0.5797], ["Al", 0.9957, 0.1842, 0.7674], ["O", 0.3326, 0.4052, 0.717], ["O", 0.4712, 0.7987, 0.4728], ["O", 0.5897, 0.1795, 0.7511], ["O", 0.7217, 0.8035, 0.8106], ["O", 0.6782, 0.8637, 0.9493], ["Ti", 0.4451, 0.8559, 0.5308], ["O", 0.2089, 0.3108, 0.4818], ["Ti", 0.7484, 0.3076, 0.6839], ["Ti", 0.4063, 0.2397, 0.6957], ["O", 0.8932, 0.8769, 0.5531], ["O", 0.0508, 0.3483, 0.7851], ["O", 0.392, 0.0402, 0.5321], ["O", 0.3788, 0.4808, 0.6153], ["O", 0.5493, 0.3632, 0.9747], ["Ti", 0.5148, 0.0087, 0.866], ["O", 0.9088, 0.6408, 0.6107], ["O", 0.5838, 0.5386, 0.8894], ["O", 0.9347, 0.6198, 0.7825], ["O", 0.4663, 0.9416, 0.8086], ["N", 0.0597, 0.11, 0.716], ["Ti", 0.1261, 0.6876, 0.7658], ["O", 0.6562, 0.5518, 0.4544], ["O", 0.2936, 0.6545, 0.7292], ["O", 0.0362, 0.164, 0.6204], ["Al", 0.9777, 0.0704, 0.6651], ["Ti", 0.1758, 0.9927, 0.743], ["Al", 0.6816, 0.0305, 0.6343], ["O", 0.6621, 0.9666, 0.4854], ["Al", 0.4907, 0.0318, 0.7592], ["O", 0.1597, 0.0484, 0.4533], ["Ti", 0.5516, 0.4073, 0.6055], ["Al", 0.1906, 0.3861, 0.821], ["O", 0.7297, 0.2478, 0.4551], ["Ti", 0.7723, 0.4894, 0.911], ["Al", 0.5532, 0.7828, 0.7877]]}, "structure_after_r2scan": {"lattice_angstrom": [[8.708, 4.354, 0.0], [-4.354, 8.708, 0.0], [0.0, 0.0, 30.287]], "sites_fractional": [["Si", 0.0168, 0.0034, 0.428], ["Si", 0.3012, 0.1, 0.4285], ["Si", 0.237, 0.3957, 0.4375], ["Si", 0.516, 0.508, 0.4279], ["Si", 0.3749, 0.7861, 0.4322], ["Si", 0.7259, 0.921, 0.4389], ["Si", 0.5947, 0.2012, 0.4284], ["Si", 0.8777, 0.2999, 0.4325], ["Si", 0.8012, 0.6027, 0.4299], ["Si", 0.0895, 0.6948, 0.4293], ["C", 0.2554, 0.2522, 0.3955], ["C", 0.352, 0.946, 0.3967], ["C", 0.4491, 0.6525, 0.3945], ["C", 0.5515, 0.3517, 0.3938], ["C", 0.6512, 0.0485, 0.3972], ["C", 0.748, 0.7601, 0.3992], ["C", 0.8469, 0.4501, 0.3951], ["C", 0.9515, 0.1555, 0.3966], ["C", 0.0523, 0.8489, 0.3936], ["C", 0.1517, 0.5391, 0.3991], ["Si", 0.1012, 0.2044, 0.3599], ["Si", 0.2014, 0.899, 0.3587], ["Si", 0.2991, 0.597, 0.3599], ["Si", 0.4016, 0.3013, 0.3584], ["Si", 0.5022, 0.9965, 0.3602], ["Si", 0.6002, 0.7056, 0.3605], ["Si", 0.701, 0.4005, 0.3583], ["Si", 0.8012, 0.1007, 0.3598], ["Si", 0.8985, 0.8022, 0.3598], ["Si", 0.0013, 0.4956, 0.3607], ["C", 0.15, 0.05, 0.3235], ["C", 0.45, 0.15, 0.3235], ["C", 0.35, 0.45, 0.3235], ["C", 0.65, 0.55, 0.3235], ["C", 0.55, 0.85, 0.3235], ["C", 0.85, 0.95, 0.3235], ["C", 0.75, 0.25, 0.3235], ["C", 0.05, 0.35, 0.3235], ["C", 0.95, 0.65, 0.3235], ["C", 0.25, 0.75, 0.3235], ["Si", 0.0, 0.0, 0.2875], ["Si", 0.3, 0.1, 0.2875], ["Si", 0.2, 0.4, 0.2875], ["Si", 0.5, 0.5, 0.2875], ["Si", 0.4, 0.8, 0.2875], ["Si", 0.7, 0.9, 0.2875], ["Si", 0.6, 0.2, 0.2875], ["Si", 0.9, 0.3, 0.2875], ["Si", 0.8, 0.6, 0.2875], ["Si", 0.1, 0.7, 0.2875], ["C", 0.25, 0.25, 0.2516], ["C", 0.35, 0.95, 0.2516], ["C", 0.45, 0.65, 0.2516], ["C", 0.55, 0.35, 0.2516], ["C", 0.65, 0.05, 0.2516], ["C", 0.75, 0.75, 0.2516], ["C", 0.85, 0.45, 0.2516], ["C", 0.95, 0.15, 0.2516], ["C", 0.05, 0.85, 0.2516], ["C", 0.15, 0.55, 0.2516], ["Si", 0.1, 0.2, 0.2156], ["Si", 0.2, 0.9, 0.2156], ["Si", 0.3, 0.6, 0.2156], ["Si", 0.4, 0.3, 0.2156], ["Si", 0.5, 1.0, 0.2156], ["Si", 0.6, 0.7, 0.2156], ["Si", 0.7, 0.4, 0.2156], ["Si", 0.8, 0.1, 0.2156], ["Si", 0.9, 0.8, 0.2156], ["Si", 1.0, 0.5, 0.2156], ["C", 0.15, 0.05, 0.1797], ["C", 0.45, 0.15, 0.1797], ["C", 0.35, 0.45, 0.1797], ["C", 0.65, 0.55, 0.1797], ["C", 0.55, 0.85, 0.1797], ["C", 0.85, 0.95, 0.1797], ["C", 0.75, 0.25, 0.1797], ["C", 0.05, 0.35, 0.1797], ["C", 0.95, 0.65, 0.1797], ["C", 0.25, 0.75, 0.1797], ["Si", 0.0, 0.0, 0.1438], ["Si", 0.3, 0.1, 0.1438], ["Si", 0.2, 0.4, 0.1438], ["Si", 0.5, 0.5, 0.1438], ["Si", 0.4, 0.8, 0.1438], ["Si", 0.7, 0.9, 0.1438], ["Si", 0.6, 0.2, 0.1438], ["Si", 0.9, 0.3, 0.1438], ["Si", 0.8, 0.6, 0.1438], ["Si", 0.1, 0.7, 0.1438], ["C", 0.25, 0.25, 0.1078], ["C", 0.35, 0.95, 0.1078], ["C", 0.45, 0.65, 0.1078], ["C", 0.55, 0.35, 0.1078], ["C", 0.65, 0.05, 0.1078], ["C", 0.75, 0.75, 0.1078], ["C", 0.85, 0.45, 0.1078], ["C", 0.95, 0.15, 0.1078], ["C", 0.05, 0.85, 0.1078], ["C", 0.15, 0.55, 0.1078], ["Si", 0.1009, 0.1976, 0.0718], ["Si", 0.2, 0.8983, 0.072], ["Si", 0.2993, 0.5997, 0.0716], ["Si", 0.3979, 0.3029, 0.0723], ["Si", 0.4996, 0.0028, 0.072], ["Si", 0.6027, 0.7036, 0.0703], ["Si", 0.7015, 0.4017, 0.0726], ["Si", 0.7984, 0.0986, 0.0713], ["Si", 0.8953, 0.7968, 0.0695], ["Si", 0.0009, 0.4957, 0.071], ["C", 0.1492, 0.0462, 0.0365], ["C", 0.4475, 0.1548, 0.0373], ["C", 0.3479, 0.451, 0.0354], ["C", 0.6529, 0.5502, 0.0355], ["C", 0.5501, 0.857, 0.0341], ["C", 0.8413, 0.9461, 0.0317], ["C", 0.7521, 0.2528, 0.0377], ["C", 0.053, 0.3439, 0.0352], ["C", 0.9479, 0.6431, 0.0338], ["C", 0.2492, 0.7488, 0.0357], ["Si", 0.0014, 0.9911, 0.0007], ["Si", 0.2993, 0.1002, 0.002], ["Si", 0.2008, 0.395, 0.998], ["Si", 0.4978, 0.507, 0.0015], ["Si", 0.3972, 0.8042, 0.0007], ["Si", 0.6778, 0.9356, 0.9935], ["Si", 0.5949, 0.2223, 0.0042], ["Si", 0.9054, 0.2821, 0.0001], ["Si", 0.8075, 0.568, 0.9973], ["Si", 0.1006, 0.6946, 0.0003], ["Ti", 0.7571, 0.1991, 0.808], ["Al", 0.4132, 0.5095, 0.7654], ["O", 0.0478, 0.8977, 0.6453], ["O", 0.7344, 0.365, 0.834], ["N", 0.4558, 0.658, 0.971], ["O", 0.9074, 0.4429, 0.6905], ["O", 0.1077, 0.8111, 0.727], ["O", 0.3833, 0.4638, 0.4568], ["O", 0.6454, 0.0928, 0.9754], ["O", 0.6517, 0.8242, 0.5601], ["N", 0.5592, 0.5907, 0.7962], ["Al", 0.1658, 0.9321, 0.8387], ["O", 0.4996, 0.3134, 0.5638], ["Ti", 0.1948, 0.2634, 0.616], ["N", 0.7309, 0.068, 0.8578], ["N", 0.8584, 0.417, 0.9682], ["Al", 0.853, 0.9473, 0.8331], ["O", 0.8689, 0.2968, 0.7521], ["O", 0.3408, 0.2027, 0.6496], ["O", 0.1311, 0.5278, 0.721], ["N", 0.252, 0.2404, 0.9686], ["O", 0.1708, 0.0711, 0.8008], ["Ti", 0.2792, 0.1694, 0.9065], ["O", 0.2246, 0.3069, 0.8726], ["O", 0.9073, 0.0773, 0.7971], ["O", 0.4458, 0.1591, 0.4575], ["O", 0.2255, 0.2119, 0.5568], ["Al", 0.4907, 0.8715, 0.6925], ["O", 0.2266, 0.7444, 0.4559], ["O", 0.3925, 0.7442, 0.565], ["Al", 0.1766, 0.8077, 0.6739], ["O", 0.3495, 0.9533, 0.9764], ["O", 0.9531, 0.1353, 0.9751], ["O", 0.2343, 0.6679, 0.6455], ["O", 0.0016, 0.8472, 0.8439], ["O", 0.3845, 0.0957, 0.7432], ["O", 0.3149, 0.9079, 0.6901], ["O", 0.6006, 0.3177, 0.6776], ["O", 0.9101, 0.5726, 0.871], ["Ti", 0.5678, 0.4551, 0.8363], ["Al", 0.9929, 0.447, 0.7483], ["O", 0.9456, 0.6504, 0.4553], ["N", 0.765, 0.6499, 0.9489], ["Ti", 0.805, 0.9974, 0.5381], ["O", 0.4274, 0.3542, 0.8095], ["Al", 0.9149, 0.6866, 0.8275], ["O", 0.0226, 0.3865, 0.5709], ["O", 0.9373, 0.136, 0.5261], ["O", 0.151, 0.5476, 0.9751], ["O", 0.8325, 0.1125, 0.6753], ["Al", 0.6578, 0.7386, 0.6108], ["Ti", 0.3895, 0.2144, 0.5274], ["O", 0.1464, 0.419, 0.6458], ["Ti", 0.0496, 0.2772, 0.5227], ["Al", 0.2725, 0.5121, 0.6834], ["O", 0.0505, 0.8435, 0.9759], ["Al", 0.3884, 0.6626, 0.6163], ["O", 0.5494, 0.7809, 0.8725], ["O", 0.265, 0.5435, 0.8035], ["O", 0.8863, 0.954, 0.4571], ["O", 0.6407, 0.5643, 0.5974], ["Ti", 0.5872, 0.6943, 0.9247], ["O", 0.2426, 0.8257, 0.7974], ["O", 0.971, 0.3558, 0.4723], ["Al", 0.9346, 0.8106, 0.6104], ["O", 0.5546, 0.8589, 0.7481], ["Ti", 0.9546, 0.4566, 0.6254], ["O", 0.2023, 0.0108, 0.8889], ["O", 0.7863, 0.356, 0.6265], ["O", 0.5632, 0.0309, 0.6737], ["O", 0.7751, 0.8491, 0.638], ["O", 0.4624, 0.1234, 0.8971], ["O", 0.5165, 0.7559, 0.6473], ["O", 0.7268, 0.075, 0.5859], ["Al", 0.0408, 0.1702, 0.7719], ["O", 0.3731, 0.3818, 0.7202], ["O", 0.475, 0.798, 0.4736], ["O", 0.6348, 0.1629, 0.7651], ["O", 0.7677, 0.7946, 0.8151], ["O", 0.6416, 0.8803, 0.9423], ["Ti", 0.4939, 0.859, 0.5308], ["O", 0.2174, 0.3127, 0.4852], ["Ti", 0.7865, 0.2964, 0.6915], ["Ti", 0.4406, 0.2157, 0.6981], ["O", 0.9252, 0.8744, 0.5575], ["O", 0.1004, 0.3348, 0.785], ["O", 0.4307, 0.0406, 0.5377], ["O", 0.4162, 0.4886, 0.6356], ["O", 0.5473, 0.3613, 0.9766], ["Ti", 0.5772, 0.9864, 0.8834], ["O", 0.931, 0.6323, 0.6149], ["O", 0.6091, 0.5166, 0.8948], ["O", 0.9863, 0.6029, 0.7822], ["O", 0.5063, 0.9513, 0.8224], ["N", 0.0954, 0.0938, 0.7201], ["Ti", 0.1798, 0.6675, 0.764], ["O", 0.6575, 0.5521, 0.4552], ["O", 0.3491, 0.6388, 0.7276], ["O", 0.0522, 0.1648, 0.6264], ["Al", 0.0081, 0.0602, 0.67], ["Ti", 0.2167, 0.9748, 0.7458], ["Al", 0.7106, 0.0238, 0.6409], ["O", 0.6678, 0.9539, 0.4892], ["Al", 0.524, 0.0257, 0.7713], ["O", 0.1594, 0.0504, 0.4548], ["Ti", 0.5813, 0.4028, 0.614], ["Al", 0.2423, 0.3698, 0.8198], ["O", 0.7311, 0.2469, 0.4562], ["Ti", 0.8018, 0.5006, 0.9125], ["Al", 0.5804, 0.7791, 0.8074]]}, "definitions": "The barrier for holes is the channel's valence edge less the insulator's, and that for electrons is the insulator's conduction edge less the channel's. By our own rule, the glass's valence edge passes over one filled level for every 20 anions, which in oxides usually puts it 0.2 to 0.7 eV under the highest, and with nitrogen can put it further. Its conduction edge passes over up to as many empty levels that are spread over fewer than ten atoms.", "run_times": ["r²SCAN and HSE06 on the channel's crystal in our DFT code (8 atoms): 9 s on 16 vCPUs (AMD EPYC).", "melt, quench and vibrations of the glass with PET-MAD, 6 runs (112 atoms): 2,227 to 2,305 s each on 4 vCPUs (AMD EPYC).", "r²SCAN relaxation of the glass in our DFT code, 6 runs (112 atoms): 220 to 938 s each on 16 vCPUs (AMD EPYC).", "levels of the glass in our DFT code, once with HSE06 and twice with dielectric-dependent PBE0, 6 runs (112 atoms): 280 to 652 s each on 16 vCPUs (AMD EPYC).", "melt and quench of the insulator on the channel with PET-MAD, 10 runs (240 atoms): 618 to 1,605 s each on 16 vCPUs (AMD EPYC, Intel Xeon).", "r²SCAN relaxation of the stack in our DFT code, 10 runs (240 atoms): 84 to 164 s each on 16 vCPUs (AMD EPYC, Intel Xeon)."]}